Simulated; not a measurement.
{"step": "Ir(C2H4)2(acac)* → Ir(C2H4)(acac)* + C2H4*", "covered_by": "Si*, 12 in the cell, or 7.4 a nm²", "abbreviations": {"acac": "acetylacetonate, C5H7O2"}, "face": "Ir(111)", "about": "Part of a network of reactions for the thermal atomic layer deposition of Ir on itself. The slab was cut from the crystal at rev-vdW-DF2's lattice (a = 3.859 Å), and is 11.1 Å thick, with its lowest 67% of atoms held. In rev-vdW-DF2's tests of this slab with Cl, CO and an adatom, a finer k-mesh than the energies' moved an energy of adsorption by up to 0.02 eV (1.0%), a wider cell (where the site was the same) by 0.05 eV (2.3%), and more held layers by 0.06 eV (2.9%), where the percentages are of those energies' mean size.", "method": "Plane-wave PAW DFT in our DFT code. rev-vdW-DF2 made the structures and vibrations, from starts that learned potentials proposed, and r²SCAN+rVV10, optB88-vdW and RPBE are single points on those structures. optB88-vdW is close kin to rev-vdW-DF2, so their agreement shows little. RPBE has no dispersion, so it binds large fragments too weakly, to the slab and to each other. A star marks what is adsorbed. Energies are electronic, with no zero-point energy unless they say so. PET-MAD ran with D3 dispersion. The slab is Ir150, with its lowest 100 atoms held, in a cell of 1.61 nm² by 32.5 Å, with a dipole correction. Its k-mesh is 2×2 shifted for structures and 3×3 shifted for energies, which are extrapolated from a Gaussian smearing of 0.2 eV. Each energy had a search for lower electronic states. rev-vdW-DF2's also tested for a magnet, and the other methods have spin only where it found one. In a bond or a structure the slab's atoms are marked (s) and the layer's (l), and z is from the slab's highest atom under the layer alone. Atoms count as bonded within 1.22 times the sum of their covalent radii plus 0.1 Å, and hollows of different stacking aren't told apart. Wavenumbers are with the slab held still, so by the reduced mass the stretch of a bond to one of its atoms is too low, by up to about half where that atom is much the lighter. The layer is held still too, so the stretch of a heavy atom's bond to one of its light atoms can be several times too low. The layer serves as the surface. Its atoms stay near their places in the lowest arrangement found in which all touch the slab, and none of the slab's moves by over about 1.8 Å. Each energy is taken against that layer alone. Whatever the equation names is added to the whole layer. Whether such a layer would form, or last at a process's temperature, isn't tested here. Each reactant and product is at its lowest found, in a cell of its own with the whole layer.", "the_layer_alone_in_rev-vdW-DF2": {"copies_by_their_bonds": {"Si to 3 Ir": 12}, "contacts_of_bonding_length_between_copies": {"Si–Si": 10}}, "search": "The learned potential PET-MAD began 32 scans, and refined the lowest. DFT tried 2 of its lowest paths, and a lower one may exist. Moves between sites are taken to be faster than the step.", "known_errors": ["Against 15 barriers of small molecules on Ru, Rh, Ir and NiAl, derived from measurements (three are those of functionals that match molecular beams, one of them RPBE), the mean absolute error was 0.41 eV (46% of the mean size) in rev-vdW-DF2, 0.50 (55%) in r²SCAN+rVV10, 0.35 (39%) in optB88-vdW and 0.16 (18%) in RPBE. On average rev-vdW-DF2 put the 7 from the gas 0.56 eV (77%) too low, the 5 splittings on the surface 0.29 eV (31%) too low and the 3 recombinations 0.28 eV (22%) too high. In rev-vdW-DF2, 29 differences between them of over 0.2 eV (0.87 on average) were 58% off, and 86% had the right sign. So rev-vdW-DF2 missed our pass mark (0.2 eV and 25%, with differences under 50% off and 85% right in sign). RPBE met it. Trends between faces are barely tested. No measured case had a halogen, a precursor or a large ligand, or was on Mo or a silicide.", "In all 26 whole reactions that were checked against tabulated enthalpies (of metal halides, carbonyls and RuO₄), all four methods put the way from the gaseous precursor to the film too far uphill, by a mean 1.6 to 1.9 eV a molecule (47% to 57% of the mean size). Their spread doesn't show this error, and how it's shared among the steps is unknown.", "That check is of clean faces. Among spectators only two values were checked, water's binding among O on Ru and CO's barrier to burning among O on Rh (with 0.44 of a layer, against the measured 0.5), and the mean absolute error was 0.18 eV (20% of the mean size) in rev-vdW-DF2, 0.33 (37%) in r²SCAN+rVV10, 0.18 (21%) in optB88-vdW and 0.27 (30%) in RPBE. These are too few for a pass.", "A lower arrangement may exist. A fragment that is no step's reactant has seldom had such a start.", "Of 161 random states and tops on covered faces, a search twice as long from another seed found one lower by over 0.1 eV for 29 (18%), by 1.12 eV at most, and only a higher one for 25. It found one for 1 of the 2 that had none.", "In 14 random cases with no spin in the narrower cells, VASP's r²SCAN+rVV10 gave the saddles' heights over their two ends within 0.008 eV of this program's on average (1.0% of their mean size), and 0.04 eV at worst."], "outcome": "The top is a saddle that was converged on DFT's forces, with a negative curvature along its mode. DFT relaxations from its two sides gave the structures before and after it. Those could stop at 0.05 eV/Å, so either may be a shelf and no true minimum.", "top_above_the_reactants_eV": {"covered": {"rev-vdW-DF2": 1.05, "r²SCAN+rVV10": 1.07, "optB88-vdW": 1.07, "RPBE": 0.91, "range": "0.16 eV, 16% of their mean size (0.02 eV without RPBE)"}}, "top_above_the_free_molecule_eV": {"covered": {"rev-vdW-DF2": -2.09, "r²SCAN+rVV10": -2.8, "optB88-vdW": -2.13, "RPBE": -0.24, "range": "2.56 eV, 141% of their mean size (0.71 eV without RPBE)", "signs": "agree"}, "clean": {"rev-vdW-DF2": -2.07, "r²SCAN+rVV10": -2.67, "optB88-vdW": -2.02, "RPBE": 0.87}}, "rise_of_the_top_from_the_clean_face_eV": {"rev-vdW-DF2": -0.01, "r²SCAN+rVV10": -0.13, "optB88-vdW": -0.11, "RPBE": -1.11, "range": "1.10 eV, 324% of their mean size (0.12 eV without RPBE)", "signs": "too near zero to tell"}, "rates": {"about": "By transition-state theory, at kT/h over the highest in free energy of the top and the two sides, with no tunnelling, diffusion or count of equivalent paths. Where two fragments meet, a constant is per site, and is to be multiplied by both coverages. The adsorbate's atoms vibrate harmonically on a rigid slab, with imaginary modes and those under 50 cm⁻¹ raised to that, which understates the entropy of what is loosely bound. They leave out the layer's own vibrations and the entropy of its arrangements. The products apart have no energy here, so no rise to them is counted.", "°C": [200, 300, 400], "forward": {"rev-vdW-DF2_zero_point_change_to_the_top_eV": -0.02, "rev-vdW-DF2_prefactor_over_the_top_at_300_°C_per_s": "1.6e+13", "log10_rate_constant_per_s": {"rev-vdW-DF2": [2.2, 4.2, 5.5], "r²SCAN+rVV10": [2.0, 4.0, 5.4], "optB88-vdW": [2.0, 4.0, 5.4], "RPBE": [3.7, 5.4, 6.6], "range": [1.7, 1.4, 1.2], "range_without_RPBE": [0.2, 0.2, 0.1]}}, "from_the_gas": {"about": "Of an ideal gas that is trapped at every collision, and then either leaves or takes this step, on 15 sites a nm².", "collisions_per_site_and_s_at_10_Pa": [4300.0, 3900.0, 3600.0], "log10_chance_per_collision": {"rev-vdW-DF2": [0.0, 0.0, 0.0], "r²SCAN+rVV10": [0.0, 0.0, 0.0], "optB88-vdW": [0.0, 0.0, 0.0], "RPBE": [-4.0, -4.3, -4.6], "range": [4.0, 4.3, 4.6], "range_without_RPBE": [0.0, 0.0, 0.0]}}}, "in_rev-vdW-DF2": {"apart": {"Ir(C2H4)2(acac)*": "Ir to 2 Si; C to 1 Si; O to 1 Si"}, "along_the_path": {"before": {"eV_against_the_top_on_the_structures_mesh": -0.17, "parting_Ir1–C11_Å": 2.27, "bonded": "Ir to 2 Si; C to 1 Si (×2)"}, "top": {"eV_against_the_top_on_the_structures_mesh": 0.0, "parting_Ir1–C11_Å": 2.81, "bonded": "Ir to 2 Si; C to 1 Si (×2)"}, "after": {"eV_against_the_top_on_the_structures_mesh": -0.13, "parting_Ir1–C11_Å": 3.78, "bonded": "Ir to 2 Si; C to 1 Si (×2)"}}, "at_the_top": {"bonds_to_the_slab_Å": {"Ir1–Si(l)": [2.33, 2.38], "C20–Si(l)": [1.96], "C22–Si(l)": [2.01]}, "own_bonds_Å": {"Ir1–C2": 2.24, "Ir1–C5": 2.14, "C2–C5": 1.41, "C8–C11": 1.35, "C14–C18": 1.5, "Ir1–O19": 2.23, "C18–O19": 1.25, "C18–C20": 1.49, "C20–C22": 1.55, "C22–C23": 1.53, "Ir1–O27": 2.03, "C22–O27": 1.39}, "bader_charge_e": -1.66, "bader_charges_e": {"Ir1": -0.1, "C2": -0.16, "C5": -0.09, "C8": -0.05, "C11": -0.05, "C14": -0.01, "C18": 0.85, "O19": -1.09, "C20": -0.59, "C22": 0.06, "C23": 0.02, "O27": -1.03}, "work_function_eV": {"the_layer_alone": 5.2, "with_it": 3.98}, "wavenumbers_cm-1": "92i 62 65 72 81 105 114 121 130 134 143 148 171 178 187 196 210 238 258 262 281 363 375 376 389 484 496 521 565 647 696 770 789 802 839 888 923 929 934 962 967 990 992 1009 1013 1019 1045 1088 1105 1169 1198 1204 1208 1290 1315 1339 1345 1399 1403 1408 1417 1423 1433 1465 1548 1580 2911 2917 2954 2975 2984 2989 3012 3014 3039 3058 3065 3073 3102 3122 3157", "structure_Å": "Ir1 0.00 0.00 3.56; C2 -0.15 2.23 3.74; H3 -1.17 2.53 4.02; H4 0.29 2.82 2.92; C5 0.69 1.66 4.71; H6 1.77 1.80 4.62; H7 0.31 1.54 5.73; C8 1.43 -1.10 5.75; H9 0.71 -1.91 5.91; H10 1.46 -0.31 6.50; C11 2.29 -1.13 4.72; H12 3.06 -0.37 4.59; H13 2.31 -1.98 4.03; C14 -4.02 -0.77 5.32; H15 -4.20 -1.69 5.91; H16 -4.84 -0.70 4.59; H17 -4.01 0.10 5.99; C18 -2.72 -0.90 4.60; O19 -1.79 -0.11 4.89; C20 -2.61 -1.93 3.54; H21 -3.48 -2.61 3.61; C22 -1.31 -2.77 3.52; C23 -1.23 -3.73 4.70; H24 -2.07 -4.44 4.69; H25 -1.24 -3.17 5.65; H26 -0.29 -4.31 4.65; O27 -0.15 -2.02 3.39; Si(l) 1.40 -0.32 1.72; Si(l) -1.09 1.02 1.71; Si(l) -2.77 -1.28 1.70; Si(l) -1.32 -3.69 1.73"}}, "notes": ["On the clean face, the reactants are still whole on both sides of the saddle, so it only changes how they're bound.", "The two faces' tops are bound in unlike ways, so their difference includes a change of path."], "notes_on_the_results": {"doubts": ["The top moves an atom of the slab or the layer by 1.53 Å, so it doesn't simply lie on the face as that was cut."]}, "run_times": ["a search for a fragment's layers with the learned potential PET-MAD (179 atoms): 1,794 s on 16 vCPUs (AMD EPYC).", "anneals by molecular dynamics, and relaxations with a learned potential, and not DFT (162 atoms): 103 s on one shared H100.", "relaxations with a learned potential, and not DFT (162 atoms): 1 s on one shared H100.", "rev-vdW-DF2 relaxation of a slab in our DFT code, 5 runs (162 atoms): 174 to 242 s each on 16 vCPUs (AMD EPYC, Intel Xeon).", "a run of our DFT code that needed more memory, 3 runs (162 to 189 atoms): 248 to 448 s each on 16 vCPUs (Intel Xeon).", "rev-vdW-DF2 single point on a slab in our DFT code, with a search for lower electronic states, 3 runs (162 to 189 atoms): 761 to 2,116 s each on 32 vCPUs (AMD EPYC, Intel Xeon).", "a search for a fragment's poses with the learned potential PET-MAD (189 atoms): 3,696 s on 16 vCPUs (AMD EPYC).", "a search for a step's saddles with the learned potential PET-MAD (189 atoms): 5,139 s on 16 vCPUs (AMD EPYC).", "rev-vdW-DF2 search for a saddle and its ends in our DFT code, with the learned potential PET-MAD choosing the steps (189 atoms): 3,305 s on 16 vCPUs (Intel Xeon).", "r²SCAN+rVV10 single point on a slab in our DFT code, with a search for lower electronic states, 2 runs (162 to 189 atoms): 994 to 1,226 s each on 16 vCPUs (AMD EPYC).", "optB88-vdW single point on a slab in our DFT code, with a search for lower electronic states, 2 runs (162 to 189 atoms): 220 to 625 s each on 16 vCPUs (AMD EPYC, Intel Xeon).", "RPBE single point on a slab in our DFT code, with a search for lower electronic states, 2 runs (162 to 189 atoms): 282 to 375 s each on 16 vCPUs (AMD EPYC, Intel Xeon).", "rev-vdW-DF2 single point on a slab in our DFT code, with a search for lower electronic states (162 atoms): 241 s on 16 vCPUs (Intel Xeon).", "rev-vdW-DF2 force constants of an adsorbate by finite differences in our DFT code, 5 runs (189 atoms): 2,072 to 3,335 s each on 16 vCPUs (AMD EPYC, Intel Xeon)."]}